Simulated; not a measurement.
{"fragment": "CH4", "formula": "CH4", "face": "D0₂₃-ZrAl₃(110)", "about": "Part of a network of reactions for the thermal atomic layer deposition of ZrAl3 on itself. The slab was cut from the crystal at rev-vdW-DF2's lattice (a = 4.007, c = 17.296 Å), and is 8.6 Å thick, with its lowest 57% of atoms held and Al outermost. In rev-vdW-DF2 it had the lowest surface energy of 26 endings of 5 low-index faces that aren't polar, each in its smallest cell, at chemical potentials midway between those of the film's equilibria with its two neighbouring solids. In rev-vdW-DF2's tests of this slab with Cl, CO and an adatom, a finer k-mesh than the energies' moved an energy of adsorption by up to 0.03 eV (1.9%), a wider cell (where the site was the same) by 0.01 eV (0.7%), and more held layers by 0.05 eV (3.6%), where the percentages are of those energies' mean size. The film is taken to be this form of the crystal, though it may grow in another, or be amorphous.", "method": "Plane-wave PAW DFT. rev-vdW-DF2 made the structures and vibrations, from starts that learned potentials proposed, and r²SCAN+rVV10, optB88-vdW and RPBE are single points on those structures. optB88-vdW is close kin to rev-vdW-DF2, so their agreement shows little, and RPBE has no dispersion, so it binds large fragments too weakly. A star marks what is adsorbed. Each fragment is alone in its cell on a clean face, where a film that grows is crowded and rough. Energies are electronic, with no zero-point energy unless they say so. The slab is Al66Zr18, with its lowest 48 atoms held, in a cell of 1.47 nm² by 25 Å, with a dipole correction. Its k-mesh is 2×2 shifted for structures and 3×3 shifted for energies, which are extrapolated from a Gaussian smearing of 0.2 eV. Each energy had a search for lower electronic states. rev-vdW-DF2's also tested for a magnet, and the other methods have spin only where it found one. Free molecules and solids were relaxed in rev-vdW-DF2 too, in cells and meshes of their own, and each method has one cutoff for them and the slab. Atoms count as bonded within 1.22 times the sum of their covalent radii plus 0.1 Å, and hollows of different stacking aren't told apart. Wavenumbers are with the slab held still, so by the reduced mass the stretch of a bond to one of its atoms is too low, by up to about half where that atom is much the lighter.", "search": "The learned potential PET-MAD relaxed 32 starts, which were made by docking it at random sites. It then tried 16 changes to the lowest. Another learned potential relaxed 96 more starts. DFT relaxed 5 of the proposed structures.", "known_errors": ["Against 9 binding energies of H, O and small molecules on Ru, Rh and Ir, derived from measurements, the mean absolute error was 0.33 eV (29% of the mean size) in rev-vdW-DF2, 0.49 (43%) in r²SCAN+rVV10, 0.33 (29%) in optB88-vdW and 0.29 (25%) in RPBE. In rev-vdW-DF2, all of them were too strong. RPBE's error is mostly that of NH₃ and two alkanes, which it binds too weakly or not at all. In rev-vdW-DF2, 7 differences between them of over 0.2 eV (0.61 on average) were 25% off, and 100% had the right sign. So rev-vdW-DF2 missed our pass mark (0.2 eV and 25%, with differences under 50% off and 85% right in sign). Trends between faces are barely tested. No measured case had a halogen, a precursor or a large ligand, or was on Mo or a compound.", "A random 75 early fragments were searched again, about three times as hard and from another seed. In rev-vdW-DF2 that found a state over 0.1 eV lower (3% of a mean formation energy) in 6 of them, by at most 0.8 eV. The larger ones among them had had about 50 to 65 starts on PET-MAD, where later ones have 112."], "adsorption_energy_eV": {"reaction": "CH4(g) → CH4*", "rev-vdW-DF2": -0.13, "r²SCAN+rVV10": -0.13, "optB88-vdW": -0.16, "RPBE": 0.04, "range": "0.20 eV, 174% of their mean size (0.03 eV without RPBE)", "signs": "differ, but only by RPBE's"}, "desorption": {"about": "Whole, by detailed balance with an ideal gas, assuming that every collision sticks with no barrier, on 15 sites a nm². It may react sooner. The adsorbate's atoms vibrate harmonically on a rigid slab, with imaginary modes and those under 50 cm⁻¹ raised to that, which understates the entropy of what is loosely bound.", "°C": [200, 300, 400], "rev-vdW-DF2_zero_point_change_on_adsorbing_eV": 0.02, "free_energy_of_adsorption_at_10_Pa_eV": {"rev-vdW-DF2": [0.66, 0.81, 0.95], "r²SCAN+rVV10": [0.66, 0.81, 0.95], "optB88-vdW": [0.63, 0.78, 0.92]}, "log10_rate_constant_per_s": {"rev-vdW-DF2": [11.3, 11.4, 11.4], "r²SCAN+rVV10": [11.3, 11.4, 11.4], "optB88-vdW": [11.0, 11.1, 11.1], "range": [0.3, 0.3, 0.3]}, "unbound_at_this_structure_or_too_weakly_bound_for_a_rate_in": ["RPBE"]}, "in_rev-vdW-DF2": {"bonded": "no bond to the slab", "bonds_to_the_slab_Å": "none, and the nearest contact is 3.48 Å", "own_bonds_Å": {"C1–H2": 1.1, "C1–H3": 1.1, "C1–H4": 1.1, "C1–H5": 1.1}, "bader_charge_e": -0.03, "bader_charges_e": {"C1": -0.01, "H2": 0.0, "H3": -0.01, "H4": -0.0, "H5": -0.01}, "work_function_eV": {"clean": 4.21, "with_it": 4.19}, "largest_move_of_a_slab_atom_Å": 0.01, "wavenumbers_cm-1": "22i 25 42 73 78 86 1284 1286 1288 1502 1504 2937 3039 3045 3053", "structure_Å": "C1 0.00 0.00 3.20; H2 -0.39 0.36 4.16; H3 0.44 0.84 2.64; H4 0.77 -0.77 3.38; H5 -0.82 -0.43 2.61"}, "run_times": ["a search for a fragment's poses with the learned potential PET-MAD (89 atoms): 196 s on 16 vCPUs (Intel Xeon).", "relaxations with a learned potential, and not DFT (89 atoms): 8 s on one shared H100.", "rev-vdW-DF2 relaxation of a slab, 6 runs (84 to 89 atoms): 34 to 217 s each on 16 vCPUs (AMD EPYC, Intel Xeon).", "rev-vdW-DF2 single point on a slab, with a search for lower electronic states, 3 runs (84 to 89 atoms): 63 to 425 s each on 16 vCPUs (AMD EPYC, Intel Xeon).", "r²SCAN+rVV10 single point on a slab, with a search for lower electronic states, 2 runs (84 to 89 atoms): 99 to 145 s each on 16 vCPUs (AMD EPYC).", "optB88-vdW single point on a slab, with a search for lower electronic states, 2 runs (84 to 89 atoms): 36 to 56 s each on 16 vCPUs (AMD EPYC).", "RPBE single point on a slab, with a search for lower electronic states, 2 runs (84 to 89 atoms): 31 to 55 s each on 16 vCPUs (AMD EPYC, Intel Xeon).", "rev-vdW-DF2 force constants of an adsorbate by finite differences in the DFT code (89 atoms): 754 s on 16 vCPUs (Intel Xeon)."]}